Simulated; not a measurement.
{"formula": "TlAgTeCl6", "space_group": "P312", "property": "refractive index and optical absorption", "method": {"name": "r²SCAN with spin–orbit coupling, by independent particles, with the shift that would give HSE06's gap without the coupling, and without excitons, local fields or phonons", "program": "dft", "known_error": "In our tests it missed 15 measured gaps of compounds of Tl, Pb or Bi by 0.4 eV on average, mostly too low, and eight refractive indices were 4% too high."}, "notes": ["Each transition is smeared by 0.1 eV, which limits how well an onset is placed.", "In our tests on five halides of Tl or Pb, HSE06's gap with the coupling was 0.4 to 1.0 eV narrower than the measured one.", "The remaining notes are on the crystal's structure and ground state.", "r²SCAN+rVV10 puts Cu's and Ag's filled d levels too high, so such a compound's gap is typically 1 to 2 eV too narrow, and can close.", "With spin–orbit coupling a gap in r²SCAN+rVV10 is usually too narrow, so it needn't be nearer the real one than the gap without."], "values": {"refractive_index_at_long_wavelengths": 2.11, "electronic_permittivity": 4.46, "refractive_index_at_589_nm": 2.26, "refractive_index_at_589_nm_by_polarisation": {"across c": 2.27, "along c": 2.23}, "birefringence_at_long_wavelengths": 0.023, "birefringence_at_589_nm": 0.036, "abbe_number": 8.5, "onset_of_direct_absorption_at_1_per_μm_eV": 2.88, "onset_above_band_gap_eV": 0.29, "onset_of_direct_absorption_at_10_per_μm_eV": 3.19, "direct_absorption_at_589_nm_per_μm": 0, "efficiency_of_an_ideal_solar_cell_0.5_μm_thick_by_direct_absorption_percent": 5.2}, "structure": {"cell": {"a": 6.925, "c": 6.565}, "sites": [["Tl", "1a", 0, 0, 0], ["Ag", "1d", "1/3", "2/3", 0.5], ["Te", "1f", "2/3", "1/3", 0.5], ["Cl", "6l", 0.3793, 0.0191, 0.7257]], "relaxed_in": "r²SCAN+rVV10", "starting_structure": "a calculated one from the Alexandria database"}, "ground_state": {"method": "r²SCAN+rVV10", "program": "dft", "energy_above_hull_meV_per_atom": 49, "magnetic_order": "none"}, "notes_on_the_results": {"notes": ["Every transition is moved up by 0.70 eV, which without the coupling would make the least direct gap 3.23 eV, as in HSE06. The coupling narrows r²SCAN's least direct gap by 0.37 eV, to 2.16 eV, which the shift makes 2.86 eV. It narrows r²SCAN's band gap by 0.39 eV, and the same change turns the 2.98 eV in HSE06 into 2.59 eV.", "Some polarisation reaches 1 per μm at 2.86 eV, and at 2.94 eV all of them do, a spread of 0.08 eV. By axis, it is first reached at 2.86 eV across c and 2.94 eV along c.", "Up to 10 eV, the mean ε₂, smoothed by 0.1 eV, has peaks of 4.6 at 4.0 eV and 5.3 at 6.7 eV.", "Sunlight (AM1.5G) offers 5.2 mA/cm² above the band gap of 2.59 eV, of which a film 500 nm thick on a mirror, with no reflection at its front, absorbs 2.5 by direct transitions. With only the radiative loss of a perfect absorber with that gap, a film's efficiency would be 5.2%.", "Without the coupling, by the same functional and shift, absorption would reach 1 per μm at 3.23 eV, which is 0.25 eV above its band gap of 2.98 eV; the index at 589 nm would be 2.23; the Abbe number would be 10.2; a film's efficiency would be 2.3%."]}, "run_times": {"this_property": ["r²SCAN single point, 2 runs (9 atoms): 13 s (4×4×4 k-mesh) and 32 s (150 k-points) on 4 vCPUs (Intel Xeon).", "r²SCAN single point with band energies, 3 runs (9 atoms, 4×4×4 k-mesh): from 25 s (bands at 18 k-points) to 41 s (bands at 50 k-points) on 4 vCPUs (Intel Xeon), summing to 97 s.", "HSE06 single point with band energies (9 atoms, 4×4×4 k-mesh, bands at 5 k-points): 56 s on 16 vCPUs (Intel Xeon).", "r²SCAN+SOC single point with band energies (9 atoms, 4×4×4 k-mesh, with a search for the band edges over many further k-points): 17 s on 16 vCPUs (Intel Xeon).", "r²SCAN+SOC single point with independent-particle optics (9 atoms, 80 k-points, 5,120-point k-mesh for the optics, 188 bands): 19 min on 16 vCPUs (Intel Xeon).", "r²SCAN single point with independent-particle optics (9 atoms, 80 k-points, 5,120-point k-mesh for the optics, 94 bands): 2.2 min on 16 vCPUs (Intel Xeon).", "r²SCAN single point with independent-particle optics (9 atoms, 80 k-points, 94 bands, k·p interpolation between the k-points): 68 s on 4 vCPUs (Intel Xeon).", "Together these used 6.3 vCPU-hours."]}}